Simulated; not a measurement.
{"material": "Pd₂Si on AlP(110)", "family": "semiconductors under one contact", "design": {"semiconductor": "AlP", "face": "(110)", "contact": "Pd2Si"}, "name": "Pd₂Si on AlP(110)", "semiconductor": "AlP", "semiconductor_face": "(110)", "contact": "Pd2Si", "contact_structure": "Fe₂P type", "contact_space_group": "P-62m", "spin": "none, so any magnetic order is left out", "terminating_element": null, "segregated_element": null, "method": "Periodic cells of alternating semiconductor and contact, each with two interfaces and its own orientation of the contact, which takes the strain. The learned potential PET-MAD chose each cell's endings and arrangement. Our DFT code then relaxed all but the semiconductor's middle in r²SCAN (PAW, 480 eV). A barrier joins r²SCAN's Fermi level to the bulk's HSE06 band edges through the electrostatic potential in that middle, with spin–orbit coupling in the valence edge. It and the interface energy are means of the cell's two interfaces. The interface energy is against the bulk semiconductor and the strained contact, whose strain energy is the learned potential's, at the chemical potentials given, which are in the middle of any range that is left free, and against the pure element for any added atoms. That with no reservoir has each cell at the potentials that favour it least, of those that the two crystals allow. A relaxation has settled once its forces are under 0.12 eV/Å and the next step promises under 0.03 eV, or once they are under 0.35 eV/Å and two steps have gained under 0.03 eV.", "check_against_measurements": {"summary": "The calculated electron barriers were compared with 84 published values, for cleanly laid metals and a few silicides on 16 semiconductors, and their difference between two semiconductors under one contact was 0.42 eV off (root mean square), or 0.38 eV without two partly finished cases. Diamond, SiC, GaN and ZnO were then set aside, as their barriers had been 0.6 to 1.2 eV off in separate checks of changing the contact, and on the other eleven it was 0.30 eV off, against 0.58 eV for predicting none, with barriers that were 0.16 eV too low on average, and nearly 0.4 eV on ZnS, ZnTe and CdTe. The difference between two contacts on one III–V crystal was worse than predicting none, and so was that between two nitrides or other such compounds on Si or Ge. On Ge, counting a later comparison, six of the seven contacts that were calculated under 0.35 eV measure 0.49 to 0.60. The ordered alloys, InAs, GaSb, AlSb, AlP, BP, BAs, BeTe, CdSe, the polar faces of CdS, compound contacts on any of these but Si and Ge, hole barriers, interface energies and the effect of changing the face are unchecked.", "properties": {"electron barrier": {"bar": "missed, with an error in a change of 0.42 eV, against a bar of 0.40 and 1.50 for predicting no change, once two partly finished cases are counted", "least_change_taken_as_resolved": "0.45 eV"}}, "failed": {"a barrier's change between two contacts on one III–V crystal": "an error in a change of 0.22 eV, against a bar of 0.40 and 0.17 for predicting no change", "a barrier's change between two nitrides or other such compounds on Si or Ge": "an error in a change of 0.36 eV, against a bar of 0.40 and 0.26 for predicting no change"}}, "notes": ["every interface is clean and at 0 K; the search lets the outer 3 to 4 Å of each crystal mix, which for a reactive metal can take up most or all of the contact, as that may be only 11 Å thick", "the search is short and can miss the lowest arrangement, and the barriers have no image lowering or band bending", "the k-mesh is shifted to leave out the zone's centre, so states at a band's very edge aren't sampled; a negative barrier means that the Fermi level lies in the band, and its size is rough", "VASP supplied the band edges' small steps from the k-mesh to the true extrema, and the spin–orbit shift"], "electron_barrier_eV": 0.89, "hole_barrier_eV": 1.36, "hse06_band_gap_eV": 2.26, "interface_energy_J_per_m2": 1.14, "interface_energy_with_no_reservoir_J_per_m2": 1.5, "values_are": "means over the cells", "cells_without_a_result": 0, "barrier_standard_error_eV": 0.1, "barrier_standard_error_is": "from the 0.14 eV by which such a contact's cells usually scatter", "chemical_potentials_against_the_elements_eV": {"Al": -0.75, "P": -0.75, "Pd": -0.52, "Si": -1.04}, "cells": [{"contact_face": "(10-10)", "contact_strains_percent": [-0.5, -6.0], "area_angstrom2": 105.9, "formula": "Al63P63Pd78Si34", "electron_barrier_eV": 0.96, "hole_barrier_eV": 1.3, "interface_energy_J_per_m2": 1.13, "k_mesh": [4, 2, 1], "largest_force_eV_per_angstrom": 0.045, "relaxation_settled": true, "thickest_mixed_layer_angstrom": 0.4, "contact_atoms": 112, "contact_atoms_over_3.6_angstrom_from_the_semiconductors": 79, "structure_from_the_learned_potential": {"lattice_angstrom": [[-7.738, 5.472, 0.0], [-3.869, -10.944, 0.0], [-3.333, 0.076, 39.166]], "species": ["Pd", "Pd", "Pd", "Pd", "Pd", "Pd", "Si", "Pd", "Si", "Pd", "Pd", "Pd", "Pd", "Si", "Pd", "Pd", "Si", "Pd", "Si", "Pd", "Pd", "Pd", "Pd", "Pd", "P", "Al", "Al", "P", "P", "Al", "Pd", "Pd", "P", "P", "Al", "Al", "P", "Al", "Al", "P", "Al", "P", "Al", "Al", "Al", "Al", "P", "P", "P", "Al", "P", "P", "Al", "P", "Al", "P", "Al", "P", "Al", "P", "Al", "P", "Al", "P", "Al", "P", "Al", "P", "Al", "P", "Al", "P", "Al", "P", "Al", "P", "Al", "P", "Al", "P", "Al", "P", "Al", "P", "Al", "P", "Al", "P", "Al", "P", "Al", "P", "Al", "P", "Al", "P", "Al", "P", "Al", "P", "Al", "P", "Al", "P", "Al", "P", "Al", "P", "Al", "P", "Al", "P", "Al", "P", "Al", "P", "Al", "P", "Al", "P", "Al", "P", "P", "P", "P", "P", "P", "Al", "Al", "Al", "Al", "Al", "P", "Al", "Al", "Al", "Al", "Al", "P", "P", "P", "P", "Al", "P", "P", "Al", "P", "P", "Al", "Al", "P", "Al", "Pd", "Pd", "Si", "Pd", "Pd", "Pd", "Pd", "Pd", "Si", "Pd", "Pd", "Pd", "Si", "Si", "Pd", "Pd", "Pd", "Pd", "Pd", "Pd", "Pd", "Si", "Si", "Si", "Si", "Si", "Pd", "Pd", "Pd", "Pd", "Pd", "Pd", "Pd", "Pd", "Pd", "Pd", "Si", "Si", "Si", "Si", "Si", "Pd", "Pd", "Pd", "Pd", "Pd", "Pd", "Pd", "Pd", "Pd", "Pd", "Si", "Si", "Si", "Si", "Si", "Pd", "Pd", "Pd", "Pd", "Pd", "Pd", "Pd", "Pd", "Pd", "Pd", "Si", "Si", "Si", "Si", "Si", "Pd", "Pd", "Pd", "Pd", "Pd", "Pd", "Pd", "Pd", "Pd", "Pd", "Si", "Si", "Si", "Si", "Si"], "cartesian_positions_angstrom": [[-7.507, -6.722, -15.243], [-8.237, -3.55, -15.25], [-8.939, -0.455, -15.148], [-2.055, -2.276, -15.167], [-2.828, 0.686, -15.157], [-7.706, 1.692, -13.929], [-3.997, 2.364, -13.771], [-5.462, -8.178, -13.845], [-2.243, -4.251, -13.732], [-4.276, -3.069, -13.629], [-10.615, -4.037, -13.656], [-6.207, -4.929, -13.573], [-6.967, -1.841, -13.585], [-8.56, -5.264, -13.58], [-3.617, -6.111, -13.569], [-6.082, 3.844, -13.516], [-9.366, -2.05, -13.445], [-5.368, 0.447, -13.346], [-3.27, -0.939, -13.392], [-0.954, -0.416, -13.32], [-7.438, -6.87, -12.012], [-1.873, -2.714, -11.931], [-8.344, -3.681, -11.86], [-3.136, 1.115, -11.844], [-5.052, -6.555, -11.776], [-4.59, -9.272, -11.753], [-5.865, -3.299, -11.65], [-6.438, -0.768, -11.57], [-7.596, 3.87, -11.594], [-5.479, 2.443, -11.468], [-2.871, -7.631, -11.303], [-4.222, -1.488, -11.278], [-1.953, -4.095, -9.956], [-9.734, -3.996, -9.824], [-7.737, -5.514, -9.86], [-3.854, -5.553, -9.759], [-1.844, 1.222, -9.662], [-7.701, 0.089, -9.701], [-7.608, 5.296, -9.624], [-5.776, -4.187, -9.502], [-3.957, 0.119, -9.491], [-5.839, 1.497, -9.372], [-1.927, -2.832, -7.866], [-9.658, -2.752, -7.785], [-5.79, -8.171, -7.807], [-5.811, -2.707, -7.696], [-7.728, -6.784, -7.793], [-7.746, -1.353, -7.798], [-3.84, -6.85, -7.764], [-5.777, 2.846, -7.525], [-3.836, -1.421, -7.721], [-7.76, 4.068, -7.648], [-3.838, -0.012, -5.795], [-5.794, -4.097, -5.785], [-7.72, -5.46, -5.81], [-5.791, 1.327, -5.745], [-7.762, 5.508, -5.777], [-1.935, -4.102, -5.844], [-3.865, -5.478, -5.815], [-1.947, 1.411, -5.842], [-7.754, -0.011, -5.819], [-9.665, -4.105, -5.825], [-5.804, -8.208, -3.869], [-3.869, -1.368, -3.869], [-5.804, -2.736, -3.869], [-7.738, -6.84, -3.869], [-9.673, -2.736, -3.869], [-7.738, 4.104, -3.869], [-1.935, -2.736, -3.869], [-3.869, -6.84, -3.869], [-5.804, 2.736, -3.869], [-7.738, -1.368, -3.869], [-3.869, -5.472, -1.935], [-1.935, 1.368, -1.935], [-3.869, 0.0, -1.935], [-5.804, -4.104, -1.935], [-7.738, 0.0, -1.935], [-9.673, -4.104, -1.935], [-7.738, 5.472, -1.935], [-1.935, -4.104, -1.935], [-7.738, -5.472, -1.935], [-5.804, 1.368, -1.935], [-1.935, -2.736, 0.0], [-3.869, -6.84, 0.0], [-5.804, -8.208, 0.0], [-3.869, -1.368, 0.0], [-5.804, 2.736, 0.0], [-7.738, -1.368, 0.0], [-9.673, -2.736, 0.0], [-7.738, 4.104, 0.0], [-5.804, -2.736, 0.0], [-7.738, -6.84, 0.0], [-7.738, 5.472, 1.935], [-1.935, -4.104, 1.935], [-3.869, -5.472, 1.935], [-1.935, 1.368, 1.935], [-7.738, -5.472, 1.935], [-5.804, 1.368, 1.935], [-7.738, 0.0, 1.935], [-9.673, -4.104, 1.935], [-3.869, 0.0, 1.935], [-5.804, -4.104, 1.935], [-9.673, -2.736, 3.869], [-7.738, 4.104, 3.869], [-1.935, -2.736, 3.869], [-3.869, -6.84, 3.869], [-5.804, -2.736, 3.869], [-7.738, -6.84, 3.869], [-5.804, 2.736, 3.869], [-7.738, -1.368, 3.869], [-5.804, -8.208, 3.869], [-3.869, -1.368, 3.869], [-7.743, -0.005, 5.813], [-9.68, -4.086, 5.826], [-7.733, 5.471, 5.801], [-1.936, -4.106, 5.812], [-3.875, -0.007, 5.801], [-5.81, -4.113, 5.806], [-7.752, -5.464, 5.797], [-5.804, 1.358, 5.803], [-3.87, -5.478, 5.818], [-1.936, 1.354, 5.776], [-3.899, -1.39, 7.726], [-7.726, 4.084, 7.727], [-7.738, -6.842, 7.722], [-3.888, -6.833, 7.775], [-7.74, -1.369, 7.766], [-5.813, -8.2, 7.677], [-1.951, -2.724, 7.74], [-5.794, 2.728, 7.731], [-9.68, -2.72, 7.775], [-5.818, -2.754, 7.743], [-1.967, 1.261, 9.501], [-7.746, 5.48, 9.626], [-3.903, -0.048, 9.67], [-7.721, -5.483, 9.662], [-7.757, 0.026, 9.683], [-3.864, -5.467, 9.74], [-1.942, -4.094, 9.666], [-9.638, -4.125, 9.698], [-5.807, 1.382, 9.703], [-5.83, -4.079, 9.731], [-5.878, -8.435, 11.435], [-3.825, -7.193, 11.517], [-7.619, -6.856, 11.576], [-5.744, 2.877, 11.581], [-7.662, 4.291, 11.647], [-3.898, -1.297, 11.662], [-5.814, -2.651, 11.658], [-9.506, -2.922, 11.753], [-7.874, -1.0, 11.822], [-2.588, -3.341, 11.824], [-4.476, -5.072, 12.372], [-6.091, 0.572, 12.562], [-3.986, -10.744, 13.472], [-8.794, 0.599, 13.43], [-1.315, -1.908, 13.462], [-7.653, -2.594, 13.516], [-2.133, 1.435, 13.637], [-6.949, -6.017, 13.671], [-4.992, -7.415, 13.798], [-9.469, -4.668, 13.791], [-3.875, -0.59, 13.919], [-2.64, -7.042, 13.875], [-7.142, 2.197, 13.955], [-5.756, -3.932, 13.978], [-4.716, 2.647, 14.015], [-3.341, -3.518, 14.368], [-6.812, 4.205, 15.254], [-3.829, -9.009, 15.324], [-6.095, 0.672, 15.449], [-4.721, -5.658, 15.424], [-5.566, -2.138, 15.504], [-9.298, -3.077, 15.63], [-8.399, -6.413, 15.626], [-3.75, 1.022, 15.758], [-2.36, -5.246, 15.697], [-3.217, -1.776, 15.934], [-7.243, -4.286, 15.921], [-8.147, -1.047, 15.912], [-6.38, -7.8, 16.019], [-8.599, 2.177, 16.028], [-1.516, -0.145, 16.021], [-5.428, 2.667, 17.292], [-4.819, -0.59, 17.626], [-10.177, -4.952, 17.355], [-3.973, -3.817, 17.389], [-3.228, -7.128, 17.309], [-7.623, 3.916, 17.629], [-6.923, 0.706, 17.708], [-4.547, -9.191, 17.67], [-6.158, -2.63, 17.776], [-5.356, -5.863, 17.739], [-2.228, -1.756, 18.137], [-9.232, 0.345, 18.062], [-2.941, 1.323, 18.076], [-8.48, -2.867, 18.039], [-7.687, -6.146, 17.962], [-6.204, 4.232, 19.612], [-5.496, 1.112, 19.727], [-10.892, -3.303, 19.625], [-4.656, -2.342, 19.759], [-3.897, -5.576, 19.696], [-2.644, -3.624, 19.631], [-9.562, -1.385, 19.715], [-3.426, -0.314, 19.785], [-8.877, -4.685, 19.614], [-4.16, 2.986, 19.52], [-8.02, 2.269, 19.615], [-7.19, -1.011, 19.689], [-0.993, 0.068, 19.868], [-6.463, -4.323, 19.595], [-5.689, -7.571, 19.55], [-2.258, -1.948, 21.297], [-9.218, 0.428, 21.298], [-3.058, 1.568, 21.232], [-8.39, -2.97, 21.267], [-7.693, -6.225, 21.201], [-7.669, 3.894, 21.586], [-6.911, 0.69, 21.673], [-4.612, -9.033, 21.602], [-6.112, -2.545, 21.668], [-5.338, -6.031, 21.631], [-4.052, -3.932, 22.049], [-3.083, -7.148, 21.973], [-4.694, -0.528, 21.938], [-10.222, -4.942, 21.85], [-5.534, 2.718, 22.075], [-8.668, 2.158, 23.396], [-8.013, -1.156, 23.389], [-1.693, 0.005, 23.182], [-6.859, -4.436, 23.172], [-6.449, -7.653, 23.31], [-3.08, -1.928, 23.583], [-2.272, -5.351, 23.668], [-3.844, 1.196, 23.603], [-9.173, -3.315, 23.599], [-8.497, -6.23, 23.55]]}, "structure_relaxed_in_r2scan": {"lattice_angstrom": [[-7.738, 5.472, 0.0], [-3.869, -10.944, 0.0], [-3.318, 0.11, 39.162]], "species": ["Pd", "Pd", "Pd", "Pd", "Pd", "Pd", "Si", "Pd", "Si", "Pd", "Pd", "Pd", "Pd", "Si", "Pd", "Pd", "Si", "Pd", "Si", "Pd", "Pd", "Pd", "Pd", "Pd", "P", "Al", "Al", "P", "P", "Al", "Pd", "Pd", "P", "P", "Al", "Al", "P", "Al", "Al", "P", "Al", "P", "Al", "Al", "Al", "Al", "P", "P", "P", "Al", "P", "P", "Al", "P", "Al", "P", "Al", "P", "Al", "P", "Al", "P", "Al", "P", "Al", "P", "Al", "P", "Al", "P", "Al", "P", "Al", "P", "Al", "P", "Al", "P", "Al", "P", "Al", "P", "Al", "P", "Al", "P", "Al", "P", "Al", "P", "Al", "P", "Al", "P", "Al", "P", "Al", "P", "Al", "P", "Al", "P", "Al", "P", "Al", "P", "Al", "P", "Al", "P", "Al", "P", "Al", "P", "Al", "P", "Al", "P", "Al", "P", "Al", "P", "P", "P", "P", "P", "P", "Al", "Al", "Al", "Al", "Al", "P", "Al", "Al", "Al", "Al", "Al", "P", "P", "P", "P", "Al", "P", "P", "Al", "P", "P", "Al", "Al", "P", "Al", "Pd", "Pd", "Si", "Pd", "Pd", "Pd", "Pd", "Pd", "Si", "Pd", "Pd", "Pd", "Si", "Si", "Pd", "Pd", "Pd", "Pd", "Pd", "Pd", "Pd", "Si", "Si", "Si", "Si", "Si", "Pd", "Pd", "Pd", "Pd", "Pd", "Pd", "Pd", "Pd", "Pd", "Pd", "Si", "Si", "Si", "Si", "Si", "Pd", "Pd", "Pd", "Pd", "Pd", "Pd", "Pd", "Pd", "Pd", "Pd", "Si", "Si", "Si", "Si", "Si", "Pd", "Pd", "Pd", "Pd", "Pd", "Pd", "Pd", "Pd", "Pd", "Pd", "Si", "Si", "Si", "Si", "Si", "Pd", "Pd", "Pd", "Pd", "Pd", "Pd", "Pd", "Pd", "Pd", "Pd", "Si", "Si", "Si", "Si", "Si"], "cartesian_positions_angstrom": [[-7.519, -6.774, -15.246], [-8.274, -3.566, -15.264], [-8.938, -0.473, -15.153], [-2.029, -2.294, -15.116], [-2.851, 0.674, -15.166], [-7.697, 1.654, -13.922], [-4.021, 2.331, -13.75], [-5.469, -8.21, -13.916], [-2.254, -4.279, -13.708], [-4.28, -3.086, -13.629], [-10.637, -4.042, -13.61], [-6.232, -4.909, -13.638], [-6.958, -1.888, -13.626], [-8.58, -5.292, -13.62], [-3.622, -6.14, -13.531], [-6.092, 3.806, -13.485], [-9.34, -2.07, -13.461], [-5.36, 0.389, -13.358], [-3.273, -0.956, -13.413], [-1.001, -0.348, -13.222], [-7.385, -6.866, -12.036], [-1.874, -2.714, -11.942], [-8.308, -3.747, -11.85], [-3.173, 1.154, -11.815], [-4.994, -6.562, -11.686], [-4.68, -9.115, -11.71], [-5.845, -3.282, -11.638], [-6.503, -0.856, -11.544], [-7.606, 3.877, -11.566], [-5.439, 2.497, -11.431], [-2.792, -7.663, -11.324], [-4.229, -1.447, -11.323], [-1.959, -4.09, -9.947], [-9.744, -4.008, -9.84], [-7.718, -5.543, -9.868], [-3.867, -5.526, -9.734], [-1.841, 1.18, -9.629], [-7.698, 0.105, -9.715], [-7.607, 5.288, -9.616], [-5.785, -4.195, -9.49], [-3.975, 0.095, -9.492], [-5.843, 1.502, -9.375], [-1.935, -2.828, -7.867], [-9.662, -2.757, -7.8], [-5.796, -8.185, -7.809], [-5.818, -2.695, -7.704], [-7.732, -6.786, -7.794], [-7.758, -1.343, -7.807], [-3.846, -6.853, -7.764], [-5.782, 2.842, -7.523], [-3.842, -1.416, -7.703], [-7.763, 4.066, -7.642], [-3.837, -0.009, -5.793], [-5.798, -4.094, -5.791], [-7.72, -5.459, -5.817], [-5.794, 1.322, -5.742], [-7.763, 5.509, -5.782], [-1.939, -4.102, -5.843], [-3.866, -5.478, -5.82], [-1.946, 1.412, -5.834], [-7.76, -0.013, -5.827], [-9.667, -4.101, -5.831], [-5.804, -8.208, -3.869], [-3.869, -1.368, -3.869], [-5.804, -2.736, -3.869], [-7.738, -6.84, -3.869], [-9.673, -2.736, -3.869], [-7.738, 4.104, -3.869], [-1.935, -2.736, -3.869], [-3.869, -6.84, -3.869], [-5.804, 2.736, -3.869], [-7.738, -1.368, -3.869], [-3.869, -5.472, -1.935], [-1.935, 1.368, -1.935], [-3.869, 0.0, -1.935], [-5.804, -4.104, -1.935], [-7.738, 0.0, -1.935], [-9.673, -4.104, -1.935], [-7.738, 5.472, -1.935], [-1.935, -4.104, -1.935], [-7.738, -5.472, -1.935], [-5.804, 1.368, -1.935], [-1.935, -2.736, 0.0], [-3.869, -6.84, 0.0], [-5.804, -8.208, 0.0], [-3.869, -1.368, 0.0], [-5.804, 2.736, 0.0], [-7.738, -1.368, 0.0], [-9.673, -2.736, 0.0], [-7.738, 4.104, 0.0], [-5.804, -2.736, 0.0], [-7.738, -6.84, 0.0], [-7.738, 5.472, 1.935], [-1.935, -4.104, 1.935], [-3.869, -5.472, 1.935], [-1.935, 1.368, 1.935], [-7.738, -5.472, 1.935], [-5.804, 1.368, 1.935], [-7.738, 0.0, 1.935], [-9.673, -4.104, 1.935], [-3.869, 0.0, 1.935], [-5.804, -4.104, 1.935], [-9.673, -2.736, 3.869], [-7.738, 4.104, 3.869], [-1.935, -2.736, 3.869], [-3.869, -6.84, 3.869], [-5.804, -2.736, 3.869], [-7.738, -6.84, 3.869], [-5.804, 2.736, 3.869], [-7.738, -1.368, 3.869], [-5.804, -8.208, 3.869], [-3.869, -1.368, 3.869], [-7.745, -0.004, 5.815], [-9.68, -4.086, 5.826], [-7.732, 5.47, 5.804], [-1.938, -4.103, 5.811], [-3.876, -0.004, 5.799], [-5.813, -4.112, 5.808], [-7.752, -5.467, 5.801], [-5.807, 1.361, 5.804], [-3.871, -5.476, 5.818], [-1.935, 1.354, 5.776], [-3.901, -1.387, 7.717], [-7.727, 4.084, 7.73], [-7.74, -6.845, 7.724], [-3.888, -6.834, 7.773], [-7.746, -1.366, 7.767], [-5.813, -8.204, 7.684], [-1.951, -2.722, 7.743], [-5.797, 2.725, 7.738], [-9.68, -2.728, 7.784], [-5.822, -2.748, 7.746], [-1.966, 1.252, 9.501], [-7.741, 5.476, 9.635], [-3.913, -0.042, 9.658], [-7.719, -5.486, 9.663], [-7.765, 0.022, 9.687], [-3.874, -5.459, 9.727], [-1.948, -4.086, 9.672], [-9.636, -4.129, 9.706], [-5.822, 1.378, 9.706], [-5.836, -4.068, 9.73], [-5.848, -8.441, 11.437], [-3.814, -7.175, 11.478], [-7.599, -6.887, 11.547], [-5.73, 2.857, 11.604], [-7.61, 4.324, 11.677], [-3.908, -1.313, 11.63], [-5.806, -2.686, 11.694], [-9.508, -2.914, 11.754], [-7.852, -0.999, 11.839], [-2.54, -3.298, 11.836], [-4.422, -5.067, 12.41], [-6.072, 0.59, 12.578], [-3.973, -10.741, 13.512], [-8.816, 0.611, 13.419], [-1.284, -1.918, 13.497], [-7.619, -2.591, 13.528], [-2.128, 1.414, 13.649], [-6.947, -5.981, 13.637], [-4.981, -7.436, 13.756], [-9.46, -4.635, 13.816], [-3.869, -0.604, 13.901], [-2.57, -7.091, 13.892], [-7.118, 2.176, 13.991], [-5.719, -3.935, 14.022], [-4.679, 2.651, 14.031], [-3.316, -3.49, 14.432], [-6.789, 4.205, 15.256], [-3.821, -8.996, 15.353], [-6.027, 0.662, 15.451], [-4.672, -5.695, 15.394], [-5.574, -2.132, 15.518], [-9.27, -3.068, 15.654], [-8.386, -6.411, 15.605], [-3.696, 1.038, 15.731], [-2.335, -5.236, 15.715], [-3.225, -1.73, 15.957], [-7.224, -4.31, 15.939], [-8.119, -1.017, 15.941], [-6.383, -7.771, 15.976], [-8.493, 2.141, 16.061], [-1.468, -0.163, 16.076], [-5.558, 2.655, 17.372], [-4.778, -0.577, 17.61], [-10.21, -4.94, 17.367], [-4.076, -3.832, 17.406], [-3.242, -7.123, 17.342], [-7.651, 3.942, 17.646], [-6.944, 0.661, 17.698], [-4.567, -9.166, 17.679], [-6.184, -2.548, 17.781], [-5.374, -5.913, 17.719], [-2.234, -1.828, 18.149], [-9.274, 0.382, 18.082], [-2.967, 1.391, 18.062], [-8.488, -2.867, 18.026], [-7.71, -6.21, 17.95], [-6.236, 4.287, 19.619], [-5.482, 1.04, 19.734], [-10.901, -3.324, 19.636], [-4.685, -2.305, 19.778], [-3.922, -5.572, 19.699], [-2.668, -3.63, 19.681], [-9.596, -1.391, 19.702], [-3.411, -0.308, 19.757], [-8.868, -4.674, 19.589], [-4.22, 2.975, 19.582], [-8.002, 2.265, 19.644], [-7.236, -1.006, 19.655], [-1.029, 0.09, 19.851], [-6.467, -4.313, 19.48], [-5.728, -7.551, 19.596], [-2.242, -1.925, 21.286], [-9.193, 0.405, 21.314], [-3.059, 1.557, 21.242], [-8.369, -2.978, 21.254], [-7.701, -6.17, 21.191], [-7.677, 3.929, 21.59], [-6.886, 0.644, 21.664], [-4.626, -9.055, 21.604], [-6.105, -2.53, 21.707], [-5.352, -5.996, 21.648], [-4.045, -3.907, 22.027], [-3.115, -7.145, 21.933], [-4.647, -0.526, 21.991], [-10.226, -4.923, 21.876], [-5.569, 2.722, 22.0], [-8.697, 2.167, 23.415], [-7.958, -1.17, 23.369], [-1.724, 0.005, 23.232], [-6.841, -4.429, 23.194], [-6.484, -7.622, 23.309], [-3.048, -1.966, 23.571], [-2.239, -5.386, 23.672], [-3.844, 1.232, 23.617], [-9.185, -3.263, 23.579], [-8.498, -6.209, 23.545]]}}, {"contact_face": "(10-10)", "contact_strains_percent": [-0.5, -6.0], "area_angstrom2": 105.9, "formula": "Al70P69Pd87Si40", "electron_barrier_eV": 0.83, "hole_barrier_eV": 1.43, "interface_energy_J_per_m2": 1.15, "rough_electron_barriers_at_the_semiconductors_upper_and_lower_faces_from_the_field_in_its_middle_eV": [0.91, 0.75], "k_mesh": [4, 2, 1], "largest_force_eV_per_angstrom": 0.067, "relaxation_settled": true, "thickest_mixed_layer_angstrom": 0.3, "contact_atoms": 127, "contact_atoms_over_3.6_angstrom_from_the_semiconductors": 91, "structure_from_the_learned_potential": {"lattice_angstrom": [[-7.738, 5.472, 0.0], [-3.869, -10.944, 0.0], [1.217, 4.957, 43.449]], "species": ["Pd", "Pd", "Pd", "Pd", "Pd", "Pd", "Si", "Pd", "Si", "Pd", "Si", "Si", "Pd", "Si", "Pd", "Pd", "Si", "Pd", "Pd", "Si", "Pd", "Pd", "Si", "Si", "Pd", "Pd", "Si", "Pd", "Pd", "Pd", "Pd", "Pd", "Al", "Al", "P", "P", "Al", "P", "P", "Al", "Al", "P", "P", "P", "P", "P", "Al", "Al", "Al", "Al", "Al", "P", "Al", "Al", "Al", "Al", "Al", "P", "P", "P", "P", "P", "Al", "P", "Al", "P", "Al", "P", "Al", "P", "Al", "P", "Al", "P", "Al", "P", "Al", "P", "Al", "P", "Al", "P", "Al", "P", "Al", "P", "Al", "P", "Al", "P", "Al", "P", "Al", "P", "Al", "P", "Al", "P", "Al", "P", "Al", "P", "Al", "P", "Al", "P", "Al", "P", "Al", "P", "Al", "P", "Al", "P", "Al", "P", "Al", "P", "Al", "P", "Al", "P", "Al", "P", "Al", "P", "Al", "P", "Al", "P", "Al", "P", "P", "P", "P", "P", "P", "Al", "Al", "Al", "Al", "Al", "Al", "Al", "Al", "Al", "P", "Al", "P", "P", "P", "P", "P", "Al", "P", "P", "P", "Al", "Al", "Al", "P", "Al", "Al", "P", "P", "Al", "Pd", "P", "Al", "P", "Al", "Al", "Pd", "Pd", "Pd", "Pd", "Pd", "Pd", "Pd", "Si", "Pd", "Pd", "Si", "Pd", "Pd", "Si", "Pd", "Si", "Si", "Pd", "Pd", "Pd", "Pd", "Pd", "Pd", "Pd", "Si", "Si", "Si", "Si", "Si", "Pd", "Pd", "Pd", "Pd", "Pd", "Pd", "Pd", "Pd", "Pd", "Pd", "Si", "Si", "Si", "Si", "Si", "Pd", "Pd", "Pd", "Pd", "Pd", "Pd", "Pd", "Pd", "Pd", "Pd", "Si", "Si", "Si", "Si", "Si", "Pd", "Pd", "Pd", "Pd", "Pd", "Pd", "Pd", "Pd", "Pd", "Pd", "Si", "Si", "Si", "Si", "Si", "Pd", "Pd", "Pd", "Pd", "Pd", "Pd", "Pd", "Pd", "Pd", "Pd", "Si", "Si", "Si", "Si", "Si", "Pd", "Pd", "Pd", "Pd", "Pd"], "cartesian_positions_angstrom": [[-6.158, 0.816, -16.032], [-6.53, -7.713, -15.899], [-8.025, -1.244, -15.91], [-7.278, -4.405, -15.877], [-3.983, -9.0, -15.892], [-8.705, 2.029, -15.833], [-3.746, 1.154, -15.844], [-1.716, -0.243, -15.812], [-3.009, -2.122, -15.749], [-5.402, -2.432, -15.738], [-9.37, -3.19, -15.829], [-2.294, -5.403, -15.678], [-4.698, -5.742, -15.65], [-8.515, -6.4, -15.564], [-6.94, 4.125, -15.377], [-3.343, -3.845, -14.144], [-6.44, -0.728, -14.196], [-4.849, 2.568, -14.092], [-2.658, -7.278, -14.068], [-5.714, -4.099, -13.989], [-4.073, -0.56, -14.057], [-9.619, -4.663, -13.924], [-7.166, 2.144, -13.907], [-5.006, -7.422, -13.89], [-2.196, 1.476, -13.671], [-7.001, -6.058, -13.626], [-0.248, 0.186, -13.622], [-7.624, -2.75, -13.528], [-8.611, 0.302, -13.468], [-1.39, -2.0, -13.409], [-6.07, 0.598, -12.253], [-4.79, -4.914, -11.986], [-9.59, -2.995, -11.82], [-2.701, -3.332, -11.749], [-7.656, 4.376, -11.724], [-3.914, -1.228, -11.713], [-5.701, 3.039, -11.639], [-7.865, -1.226, -11.63], [-3.816, -7.115, -11.682], [-5.828, -2.596, -11.551], [-5.826, -8.41, -11.472], [-7.545, -6.806, -11.472], [-5.794, 1.447, -9.756], [-9.655, -4.12, -9.71], [-5.784, -4.09, -9.668], [-1.925, -4.094, -9.653], [-3.888, 0.01, -9.707], [-3.808, -5.504, -9.664], [-7.717, 0.062, -9.643], [-7.746, 5.478, -9.648], [-7.709, -5.439, -9.599], [-1.941, 1.292, -9.526], [-9.659, -2.735, -7.779], [-1.949, -2.711, -7.734], [-5.797, 2.75, -7.738], [-5.775, -2.721, -7.716], [-5.816, -8.21, -7.678], [-7.722, -1.367, -7.754], [-3.874, -6.866, -7.75], [-3.876, -1.346, -7.754], [-7.729, 4.091, -7.738], [-7.734, -6.839, -7.699], [-3.871, -0.0, -5.798], [-5.798, -4.109, -5.807], [-7.742, -5.462, -5.781], [-5.804, 1.364, -5.82], [-7.726, 5.47, -5.8], [-1.933, -4.1, -5.816], [-3.862, -5.476, -5.807], [-1.929, 1.353, -5.776], [-7.74, -0.002, -5.803], [-9.67, -4.089, -5.826], [-5.804, -8.208, -3.869], [-3.869, -1.368, -3.869], [-5.804, -2.736, -3.869], [-7.738, -6.84, -3.869], [-9.673, -2.736, -3.869], [-7.738, 4.104, -3.869], [-1.935, -2.736, -3.869], [-3.869, -6.84, -3.869], [-5.804, 2.736, -3.869], [-7.738, -1.368, -3.869], [-3.869, -5.472, -1.935], [-1.935, 1.368, -1.935], [-3.869, 0.0, -1.935], [-5.804, -4.104, -1.935], [-7.738, 0.0, -1.935], [-9.673, -4.104, -1.935], [-7.738, 5.472, -1.935], [-1.935, -4.104, -1.935], [-7.738, -5.472, -1.935], [-5.804, 1.368, -1.935], [-1.935, -2.736, 0.0], [-3.869, -6.84, 0.0], [-5.804, -8.208, 0.0], [-3.869, -1.368, 0.0], [-5.804, 2.736, 0.0], [-7.738, -1.368, 0.0], [-9.673, -2.736, 0.0], [-7.738, 4.104, 0.0], [-5.804, -2.736, 0.0], [-7.738, -6.84, 0.0], [-7.738, 5.472, 1.935], [-1.935, -4.104, 1.935], [-3.869, -5.472, 1.935], [-1.935, 1.368, 1.935], [-7.738, -5.472, 1.935], [-5.804, 1.368, 1.935], [-7.738, 0.0, 1.935], [-9.673, -4.104, 1.935], [-3.869, 0.0, 1.935], [-5.804, -4.104, 1.935], [-9.673, -2.736, 3.869], [-7.738, 4.104, 3.869], [-1.935, -2.736, 3.869], [-3.869, -6.84, 3.869], [-5.804, -2.736, 3.869], [-7.738, -6.84, 3.869], [-5.804, 2.736, 3.869], [-7.738, -1.368, 3.869], [-5.804, -8.208, 3.869], [-3.869, -1.368, 3.869], [-7.742, 0.005, 5.794], [-9.67, -4.113, 5.803], [-7.746, 5.477, 5.801], [-1.94, -4.107, 5.8], [-3.87, 0.002, 5.802], [-5.807, -4.116, 5.788], [-7.74, -5.488, 5.821], [-5.807, 1.37, 5.81], [-3.872, -5.479, 5.798], [-1.94, 1.376, 5.828], [-3.869, -6.866, 7.723], [-3.874, -1.372, 7.736], [-7.738, -1.365, 7.726], [-7.75, 4.115, 7.741], [-7.749, -6.853, 7.783], [-5.814, -2.736, 7.697], [-1.938, -2.737, 7.726], [-5.817, 2.743, 7.738], [-9.664, -2.745, 7.729], [-5.814, -8.224, 7.789], [-3.886, -5.461, 9.612], [-7.732, 0.013, 9.648], [-3.874, 0.001, 9.668], [-7.736, 5.471, 9.683], [-5.844, -4.163, 9.581], [-7.772, -5.497, 9.735], [-1.931, -4.121, 9.65], [-5.796, 1.37, 9.678], [-9.674, -4.112, 9.67], [-1.95, 1.364, 9.761], [-3.89, -1.478, 11.51], [-5.818, -2.798, 11.463], [-3.878, -6.812, 11.541], [-7.656, 4.077, 11.599], [-7.684, -1.362, 11.565], [-1.89, -2.721, 11.564], [-9.679, -2.669, 11.531], [-5.696, 2.674, 11.643], [-7.758, -6.74, 11.784], [-5.92, -8.301, 11.792], [-0.147, -0.011, 13.553], [-5.483, -3.954, 13.472], [-1.822, -4.098, 13.494], [-3.707, -5.524, 13.598], [-4.254, -8.134, 13.592], [-4.932, 1.439, 13.587], [-7.883, -0.253, 13.638], [-9.822, -3.819, 13.64], [-4.184, -0.919, 13.794], [-9.007, -6.168, 13.948], [-6.535, -6.176, 14.046], [-2.463, 1.005, 13.954], [-7.621, -3.523, 14.446], [-1.76, -1.86, 14.496], [-9.559, -1.673, 15.148], [-4.315, 2.736, 15.539], [-6.189, 0.521, 15.395], [-5.775, -8.157, 15.498], [-5.178, -2.671, 15.507], [-6.896, 3.938, 15.656], [-8.127, 1.899, 15.768], [-4.378, -6.334, 15.91], [-3.462, -9.32, 15.911], [-7.283, -1.528, 15.823], [-2.737, -4.14, 15.979], [-6.347, -4.839, 16.06], [-1.155, -0.191, 16.071], [-8.765, -5.271, 16.351], [-3.583, -0.539, 16.219], [-8.398, -0.036, 17.317], [-2.222, 1.438, 17.445], [-6.705, -6.761, 17.495], [-1.453, -2.162, 17.463], [-7.539, -3.16, 17.519], [-9.076, -7.083, 17.813], [-9.839, -3.687, 17.936], [-4.563, 1.034, 17.79], [-2.936, -5.794, 17.812], [-3.783, -2.485, 17.697], [-5.047, -4.51, 18.045], [-5.807, -1.091, 17.923], [-4.124, -7.85, 18.263], [-6.734, 2.039, 18.013], [-7.525, 5.366, 18.174], [-8.111, -5.056, 19.467], [-9.1, -1.766, 19.416], [-3.554, 2.582, 19.614], [-1.946, -3.968, 19.483], [-2.859, -0.577, 19.319], [-6.03, -6.353, 19.803], [-6.863, -2.918, 19.827], [-5.244, -9.636, 19.825], [-7.636, 0.18, 19.732], [-8.426, 3.609, 19.796], [-3.752, -5.929, 20.167], [-4.52, -2.639, 20.05], [-10.656, -3.895, 20.249], [-5.357, 0.568, 20.113], [-6.057, 3.885, 20.08], [-7.516, -6.602, 21.804], [-8.317, -3.333, 21.797], [-2.826, 0.906, 21.754], [-9.063, -0.106, 21.752], [-2.186, -2.161, 21.744], [-3.345, -4.168, 21.705], [-4.229, -0.932, 21.777], [-10.388, -2.019, 21.751], [-4.899, 2.348, 21.686], [-9.513, -5.352, 21.814], [-5.781, -4.558, 21.585], [-6.544, -1.324, 21.757], [-5.019, -7.895, 21.713], [-7.385, 2.011, 21.605], [-0.278, -0.319, 21.785], [-3.842, -5.905, 23.307], [-4.583, -2.793, 23.331], [-10.763, -3.822, 23.306], [-5.414, 0.692, 23.287], [-6.058, 3.757, 23.344], [-6.122, -6.238, 23.729], [-6.917, -2.99, 23.762], [-5.289, -9.77, 23.75], [-7.676, 0.177, 23.741], [-8.453, 3.597, 23.722], [-2.008, -3.955, 24.03], [-3.034, -0.669, 24.098], [-9.169, -1.749, 24.05], [-3.479, 2.544, 23.973], [-8.303, -5.043, 24.138], [-5.215, -4.537, 25.389], [-5.905, -1.147, 25.283], [-4.4, -7.841, 25.3], [-6.92, 2.013, 25.292], [-7.437, 5.318, 25.32], [-3.032, -5.798, 25.643], [-3.82, -2.499, 25.657], [-9.975, -3.537, 25.654], [-4.597, 0.942, 25.62], [-9.15, -7.04, 25.622], [-8.474, -0.111, 26.142], [-1.545, -2.062, 26.053], [-7.699, -3.073, 26.087], [-2.244, 1.058, 26.115], [-6.84, -6.635, 26.04]]}, "structure_relaxed_in_r2scan": {"lattice_angstrom": [[-7.738, 5.472, 0.0], [-3.869, -10.944, 0.0], [1.225, 4.971, 43.461]], "species": ["Pd", "Pd", "Pd", "Pd", "Pd", "Pd", "Si", "Pd", "Si", "Pd", "Si", "Si", "Pd", "Si", "Pd", "Pd", "Si", "Pd", "Pd", "Si", "Pd", "Pd", "Si", "Si", "Pd", "Pd", "Si", "Pd", "Pd", "Pd", "Pd", "Pd", "Al", "Al", "P", "P", "Al", "P", "P", "Al", "Al", "P", "P", "P", "P", "P", "Al", "Al", "Al", "Al", "Al", "P", "Al", "Al", "Al", "Al", "Al", "P", "P", "P", "P", "P", "Al", "P", "Al", "P", "Al", "P", "Al", "P", "Al", "P", "Al", "P", "Al", "P", "Al", "P", "Al", "P", "Al", "P", "Al", "P", "Al", "P", "Al", "P", "Al", "P", "Al", "P", "Al", "P", "Al", "P", "Al", "P", "Al", "P", "Al", "P", "Al", "P", "Al", "P", "Al", "P", "Al", "P", "Al", "P", "Al", "P", "Al", "P", "Al", "P", "Al", "P", "Al", "P", "Al", "P", "Al", "P", "Al", "P", "Al", "P", "Al", "P", "P", "P", "P", "P", "P", "Al", "Al", "Al", "Al", "Al", "Al", "Al", "Al", "Al", "P", "Al", "P", "P", "P", "P", "P", "Al", "P", "P", "P", "Al", "Al", "Al", "P", "Al", "Al", "P", "P", "Al", "Pd", "P", "Al", "P", "Al", "Al", "Pd", "Pd", "Pd", "Pd", "Pd", "Pd", "Pd", "Si", "Pd", "Pd", "Si", "Pd", "Pd", "Si", "Pd", "Si", "Si", "Pd", "Pd", "Pd", "Pd", "Pd", "Pd", "Pd", "Si", "Si", "Si", "Si", "Si", "Pd", "Pd", "Pd", "Pd", "Pd", "Pd", "Pd", "Pd", "Pd", "Pd", "Si", "Si", "Si", "Si", "Si", "Pd", "Pd", "Pd", "Pd", "Pd", "Pd", "Pd", "Pd", "Pd", "Pd", "Si", "Si", "Si", "Si", "Si", "Pd", "Pd", "Pd", "Pd", "Pd", "Pd", "Pd", "Pd", "Pd", "Pd", "Si", "Si", "Si", "Si", "Si", "Pd", "Pd", "Pd", "Pd", "Pd", "Pd", "Pd", "Pd", "Pd", "Pd", "Si", "Si", "Si", "Si", "Si", "Pd", "Pd", "Pd", "Pd", "Pd"], "cartesian_positions_angstrom": [[-6.125, 0.785, -16.022], [-6.535, -7.694, -15.877], [-8.018, -1.243, -15.923], [-7.284, -4.4, -15.877], [-3.991, -9.0, -15.964], [-8.666, 2.025, -15.851], [-3.714, 1.158, -15.829], [-1.698, -0.234, -15.826], [-2.984, -2.113, -15.791], [-5.389, -2.443, -15.764], [-9.379, -3.179, -15.864], [-2.278, -5.406, -15.685], [-4.684, -5.76, -15.637], [-8.528, -6.379, -15.576], [-6.948, 4.143, -15.336], [-3.346, -3.818, -14.18], [-6.436, -0.777, -14.202], [-4.86, 2.582, -14.128], [-2.68, -7.308, -14.092], [-5.706, -4.095, -14.02], [-4.081, -0.569, -14.073], [-9.642, -4.631, -13.967], [-7.172, 2.167, -13.907], [-5.052, -7.418, -13.836], [-2.209, 1.467, -13.682], [-7.031, -6.007, -13.6], [-0.261, 0.227, -13.585], [-7.624, -2.764, -13.503], [-8.62, 0.303, -13.516], [-1.386, -1.979, -13.44], [-6.065, 0.629, -12.306], [-4.787, -4.848, -11.987], [-9.633, -3.0, -11.844], [-2.68, -3.312, -11.78], [-7.655, 4.378, -11.719], [-3.924, -1.2, -11.707], [-5.696, 3.053, -11.682], [-7.843, -1.211, -11.66], [-3.836, -7.105, -11.631], [-5.821, -2.595, -11.546], [-5.796, -8.451, -11.469], [-7.517, -6.848, -11.454], [-5.798, 1.437, -9.772], [-9.653, -4.121, -9.725], [-5.794, -4.101, -9.672], [-1.925, -4.097, -9.67], [-3.886, 0.013, -9.693], [-3.808, -5.515, -9.675], [-7.711, 0.054, -9.644], [-7.744, 5.47, -9.642], [-7.718, -5.453, -9.607], [-1.936, 1.282, -9.503], [-9.659, -2.74, -7.792], [-1.946, -2.717, -7.746], [-5.796, 2.739, -7.755], [-5.778, -2.73, -7.731], [-5.814, -8.204, -7.678], [-7.723, -1.368, -7.753], [-3.869, -6.865, -7.743], [-3.877, -1.355, -7.75], [-7.726, 4.084, -7.732], [-7.74, -6.842, -7.698], [-3.87, -0.002, -5.804], [-5.8, -4.108, -5.805], [-7.746, -5.462, -5.788], [-5.803, 1.364, -5.819], [-7.726, 5.47, -5.805], [-1.932, -4.099, -5.814], [-3.861, -5.473, -5.811], [-1.929, 1.353, -5.772], [-7.738, -0.002, -5.808], [-9.672, -4.087, -5.826], [-5.804, -8.208, -3.869], [-3.869, -1.368, -3.869], [-5.804, -2.736, -3.869], [-7.738, -6.84, -3.869], [-9.673, -2.736, -3.869], [-7.738, 4.104, -3.869], [-1.935, -2.736, -3.869], [-3.869, -6.84, -3.869], [-5.804, 2.736, -3.869], [-7.738, -1.368, -3.869], [-3.869, -5.472, -1.935], [-1.935, 1.368, -1.935], [-3.869, 0.0, -1.935], [-5.804, -4.104, -1.935], [-7.738, 0.0, -1.935], [-9.673, -4.104, -1.935], [-7.738, 5.472, -1.935], [-1.935, -4.104, -1.935], [-7.738, -5.472, -1.935], [-5.804, 1.368, -1.935], [-1.935, -2.736, 0.0], [-3.869, -6.84, 0.0], [-5.804, -8.208, 0.0], [-3.869, -1.368, 0.0], [-5.804, 2.736, 0.0], [-7.738, -1.368, 0.0], [-9.673, -2.736, 0.0], [-7.738, 4.104, 0.0], [-5.804, -2.736, 0.0], [-7.738, -6.84, 0.0], [-7.738, 5.472, 1.935], [-1.935, -4.104, 1.935], [-3.869, -5.472, 1.935], [-1.935, 1.368, 1.935], [-7.738, -5.472, 1.935], [-5.804, 1.368, 1.935], [-7.738, 0.0, 1.935], [-9.673, -4.104, 1.935], [-3.869, 0.0, 1.935], [-5.804, -4.104, 1.935], [-9.673, -2.736, 3.869], [-7.738, 4.104, 3.869], [-1.935, -2.736, 3.869], [-3.869, -6.84, 3.869], [-5.804, -2.736, 3.869], [-7.738, -6.84, 3.869], [-5.804, 2.736, 3.869], [-7.738, -1.368, 3.869], [-5.804, -8.208, 3.869], [-3.869, -1.368, 3.869], [-7.741, 0.008, 5.797], [-9.667, -4.114, 5.794], [-7.744, 5.476, 5.806], [-1.941, -4.103, 5.798], [-3.869, 0.004, 5.807], [-5.807, -4.115, 5.785], [-7.737, -5.49, 5.827], [-5.807, 1.374, 5.809], [-3.872, -5.479, 5.804], [-1.938, 1.378, 5.826], [-3.867, -6.861, 7.728], [-3.876, -1.364, 7.739], [-7.736, -1.362, 7.722], [-7.746, 4.116, 7.744], [-7.741, -6.86, 7.779], [-5.812, -2.732, 7.699], [-1.938, -2.728, 7.729], [-5.811, 2.744, 7.749], [-9.663, -2.741, 7.721], [-5.806, -8.228, 7.8], [-3.875, -5.454, 9.628], [-7.722, 0.027, 9.644], [-3.876, 0.005, 9.683], [-7.733, 5.478, 9.692], [-5.844, -4.171, 9.567], [-7.766, -5.512, 9.74], [-1.923, -4.105, 9.648], [-5.793, 1.387, 9.692], [-9.664, -4.115, 9.645], [-1.946, 1.369, 9.774], [-3.915, -1.488, 11.504], [-5.822, -2.816, 11.449], [-3.87, -6.829, 11.528], [-7.662, 4.101, 11.62], [-7.669, -1.352, 11.552], [-1.897, -2.697, 11.566], [-9.648, -2.654, 11.488], [-5.709, 2.677, 11.678], [-7.761, -6.757, 11.79], [-5.907, -8.304, 11.815], [-0.132, 0.008, 13.598], [-5.477, -4.001, 13.448], [-1.796, -4.09, 13.47], [-3.667, -5.529, 13.579], [-4.244, -8.122, 13.644], [-4.94, 1.424, 13.596], [-7.887, -0.263, 13.642], [-9.788, -3.784, 13.578], [-4.15, -0.923, 13.79], [-9.01, -6.107, 13.975], [-6.537, -6.209, 14.044], [-2.472, 1.022, 14.013], [-7.588, -3.545, 14.464], [-1.759, -1.858, 14.506], [-9.551, -1.716, 15.092], [-4.317, 2.759, 15.546], [-6.201, 0.537, 15.406], [-5.756, -8.138, 15.539], [-5.172, -2.694, 15.51], [-6.912, 3.955, 15.661], [-8.142, 1.899, 15.724], [-4.353, -6.307, 15.912], [-3.455, -9.335, 15.942], [-7.268, -1.534, 15.813], [-2.766, -4.112, 16.011], [-6.344, -4.85, 16.07], [-1.172, -0.184, 16.078], [-8.763, -5.299, 16.402], [-3.587, -0.544, 16.23], [-8.415, -0.033, 17.286], [-2.234, 1.45, 17.469], [-6.691, -6.75, 17.519], [-1.453, -2.168, 17.466], [-7.569, -3.161, 17.521], [-9.069, -7.124, 17.821], [-9.843, -3.73, 17.979], [-4.57, 1.027, 17.79], [-2.935, -5.764, 17.838], [-3.8, -2.488, 17.689], [-5.054, -4.515, 18.059], [-5.83, -1.095, 17.92], [-4.093, -7.843, 18.24], [-6.748, 2.03, 18.021], [-7.601, 5.399, 18.217], [-8.098, -5.05, 19.508], [-9.1, -1.756, 19.414], [-3.561, 2.591, 19.612], [-1.914, -3.986, 19.503], [-2.811, -0.577, 19.361], [-6.028, -6.37, 19.829], [-6.874, -2.92, 19.826], [-5.251, -9.59, 19.836], [-7.621, 0.153, 19.714], [-8.42, 3.585, 19.795], [-3.756, -5.943, 20.178], [-4.538, -2.62, 20.036], [-10.671, -3.865, 20.278], [-5.35, 0.57, 20.103], [-6.067, 3.89, 20.068], [-7.507, -6.629, 21.824], [-8.318, -3.306, 21.808], [-2.828, 0.941, 21.761], [-9.048, -0.098, 21.769], [-2.183, -2.18, 21.741], [-3.356, -4.168, 21.692], [-4.211, -0.913, 21.761], [-10.386, -2.001, 21.776], [-4.915, 2.345, 21.685], [-9.495, -5.346, 21.793], [-5.791, -4.552, 21.556], [-6.524, -1.323, 21.741], [-5.004, -7.895, 21.746], [-7.371, 2.017, 21.61], [-0.272, -0.336, 21.789], [-3.851, -5.892, 23.306], [-4.603, -2.778, 23.32], [-10.753, -3.84, 23.304], [-5.42, 0.685, 23.296], [-6.055, 3.78, 23.345], [-6.105, -6.278, 23.741], [-6.931, -2.931, 23.773], [-5.277, -9.769, 23.75], [-7.673, 0.165, 23.751], [-8.437, 3.576, 23.714], [-2.011, -3.945, 24.014], [-3.018, -0.662, 24.077], [-9.196, -1.749, 24.07], [-3.475, 2.525, 23.998], [-8.25, -5.029, 24.102], [-5.202, -4.52, 25.406], [-5.913, -1.138, 25.317], [-4.385, -7.85, 25.313], [-6.926, 2.03, 25.293], [-7.477, 5.312, 25.318], [-3.043, -5.791, 25.623], [-3.845, -2.482, 25.652], [-9.961, -3.597, 25.631], [-4.609, 0.947, 25.616], [-9.16, -7.0, 25.608], [-8.49, -0.098, 26.135], [-1.567, -2.052, 26.048], [-7.713, -3.076, 26.097], [-2.252, 1.049, 26.124], [-6.845, -6.607, 26.034]]}}], "notes_on_the_results": {"notes": ["the search could add or remove atoms at the chemical potentials given, as if from a reservoir, and the interface energy includes what that gained; had the two crystals been their only source, with pure elements left over, the same cells would give 1.50 J/m², or less if those elements reacted in turn"]}, "run_times": ["structure search with the learned potential PET-MAD, 2 runs (238 to 266 atoms): 1,176 to 1,364 s each on 16 vCPUs (AMD EPYC, Intel Xeon).", "r²SCAN relaxation in our DFT code, 2 runs (238 to 266 atoms): 361 to 1,367 s each on 16 vCPUs (AMD EPYC, Intel Xeon).", "r²SCAN single point in our DFT code (238 atoms): 963 s on 16 vCPUs (AMD EPYC).", "r²SCAN single point in our DFT code (266 atoms): 220 s on 60 vCPUs (AMD EPYC)."]}